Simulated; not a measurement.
{"formula": "BiB3O6", "space_group": "Pca2_1", "property": "point defect", "of": {"defect": "Gd on Bi's site"}, "method": {"name": "r²SCAN supercell at one k-point, searched from several starting structures in PBEsol, corrected for its size, and set against HSE06's band edges, with the 4f electrons of Gd held in the core, as many as Gd³⁺ has, but put in the valence for a final correction to the energy", "program": "VASP 6.6.1, with our DFT code for the band edges and the permittivity, and pydefect 0.10.1 for the correction", "known_error": "This sort of defect wasn't checked systematically, but donors' levels deeper than 0.1 eV were 0.4 eV from measured ones on average, and anion vacancies' 0.6 eV; any level at which the 4f shell of Gd gains or loses an electron is missing, and so is any charge that needs one; formation energies were 0.5 eV off for Schottky and Frenkel pairs, nearly all in halides, and a like calculation of neutral oxygen vacancies was 0.8 eV off. The correction for Gd's 4f electrons hasn't been checked against measurement."}, "notes": ["Charges from +2 to −2 were calculated, in a supercell of 160 atoms whose images lie 8.9 Å apart. There, at one mean-value k-point, away from Γ, VASP relaxed 16 defect structures with PBEsol, and then, with r²SCAN, the best at each charge that the defect held. A relaxation stops, often at its first step in the second functional, once it is predicted to gain under 4 meV more in the first or 8 meV in the second, and that gain is counted. One that runs out of steps may have up to 50 meV left. The size correction (after Kumagai and Oba) uses a static permittivity of 16 to 27 by axis.", "O₂ is taken as no richer than at 1000 K and 1 bar, and all else is at 0 K.", "An electron that might trap itself beside it wasn't sought. This Gd has no valence electron left to give once the defect's charge is 0, so at +2 the further holes are on the host's atoms. Only the nearest neighbours are listed, so longer bonds may be left out. In such a compound of Bi, HSE06's gap may be too wide as well as too narrow, and the levels' depths err with it. The edges' error also passes into the formation energies of charged states, and of those with a shallow or localised carrier.", "The remaining notes are on the crystal's structure and ground state.", "With spin–orbit coupling a gap in r²SCAN is usually too narrow, so it needn't be nearer the real one than the gap without."], "caution": "Some of these results are doubtful; see the notes after them.", "values": {"host_band_gap_eV": 5.37, "stable_charges": [0], "further_charges_may_be_stable": true, "transition_levels": [], "formation_energy_with_fermi_level_at_valence_band_top_eV": {"0": 0.11}, "formation_energy_with_fermi_level_in_mid_gap_eV": 0.11, "growth_for_these_energies": {"favours_the_defect": "most", "chemical_potentials_from_elements_at_0_K_eV": {"Gd": -6.39, "Bi": 0.0}, "in_equilibrium_with": ["solid GdB₅O₉ (structure by analogy)", "solid Gd₂B₄O₉ from the Materials Project"]}}, "structure": {"cell": {"a": 18.464, "b": 4.461, "c": 4.288}, "sites": [["Bi", "4a", 0.1622, 0.1548, 0], ["B", "4a", 0.0016, 0.8245, 0.0808], ["B", "4a", 0.0723, 0.6717, 0.5529], ["B", "4a", 0.2128, 0.634, 0.5298], ["O", "4a", 0.0181, 0.8722, 0.7263], ["O", "4a", 0.0602, 0.3617, 0.628], ["O", "4a", 0.0679, 0.7365, 0.2231], ["O", "4a", 0.1458, 0.7572, 0.6621], ["O", "4a", 0.2116, 0.3093, 0.5374], ["O", "4a", 0.2244, 0.7466, 0.2114]], "relaxed_in": "r²SCAN", "starting_structure": "a calculated one from the Materials Project"}, "ground_state": {"method": "r²SCAN", "program": "our DFT code", "energy_above_hull_meV_per_atom": 0, "magnetic_order": "none"}, "notes_on_the_results": {"notes": ["Aligned by the mean electrostatic potential, HSE06's valence-band top lies 0.68 eV below r²SCAN's, and its conduction-band bottom 0.25 eV above r²SCAN's, whose gap is 4.45 eV with the supercell's settings. These values leave out spin–orbit coupling, which narrows the ground state's gap by 1.05 eV. Unless it is said below, a deep level stays put while those edges move, so its depth changes by that edge's shift.", "At a charge of 0, it has 7 O at 2.33 to 2.61 Å, where Bi had 7 O at 2.29 to 2.73 Å. At a charge of +2, it has 7 O at 2.39 to 2.56 Å, where Bi had 7 O at 2.29 to 2.73 Å, and lies 0.4 Å off the site, and two O have formed a bond of 1.50 Å. At a charge of +1 the defect has the localised hole. It is shared by two O, which close from 2.56 to 2.22 Å and hold 45% and 35% of its orbital.", "The following capture's numbers are only for information, and aren't settled, since the energy of one of its two charges isn't. At a charge of +1 the defect can capture an electron from the conduction-band bottom, which frees 4.62 eV. The atoms then move, by 5.2 amu^½ Å in mass-weighted distance, and give 1.63 eV to phonons, so the emission peaks at 2.99 eV. Of that relaxation, 0.25 eV is the correction for the cell's size, mostly for the ions' polarisation beyond it. The motion and its forces are only those within the cell. By the forces that set off that motion, the phonons' mean energy is 70 meV, and so the Huang–Rhys factor is 23. That makes the band 0.80 eV wide at half its height in the cold, and 0.85 eV at 300 K. The two states' parabolas cross 1.4 eV up, which is the classical barrier to capture without light. Any error in HSE06's gap passes into these energies.", "The 4f electrons of Gd are held in the core, so any band edge, level or trapping that they would bring is left out. But the competing phases have those electrons in the valence. So VASP repeated the finished supercell that way at a charge of 0, with the atoms held and seven more unpaired electrons, and likewise the ferromagnetic metal. That moved the formation energy by +0.30 eV at 0, which the energies here include. The change at 0 is taken to hold at charges of +2 and +1 too, where Gd's own state is much the same.", "A hole traps itself beside it by 0.75 eV, and in the perfect crystal by 0.62 eV, so the defect hardly binds it, and the energy and levels at a charge of +1 aren't counted. Whether a charge more positive than 0 is stable isn't known, since that turns on an energy that this method can't give.", "These numbers aren't settled, and are only for information. With the Fermi level at the valence-band top, the formation energy came out at −1.32 eV at a charge of +2 and −0.64 eV at +1. A localised carrier's energy is from an orbital of the distorted cell without it, and moves with its band edge from r²SCAN to HSE06. Counted from the valence-band top, the runs put the level (+2/+1) at 0.68 eV and the level (+1/0) at 0.75 eV.", "The remaining notes are on the crystal's structure and ground state.", "Without spin–orbit coupling, a wide gap in r²SCAN of an oxide of Bi is typically within about 10% of the measured edge of absorption."]}, "run_times": {"this_property": ["Our DFT code, r²SCAN single point (40 atoms, 30 k-points): 19 s on 4 vCPUs (AMD EPYC).", "Our DFT code, HSE06 single point with band energies (40 atoms, 18 k-points, bands at 5 k-points): 3.0 min on 16 vCPUs (AMD EPYC).", "Our DFT code, r²SCAN single point with band energies (40 atoms, 50 k-points, bands at 4 k-points): 15 s on 16 vCPUs (AMD EPYC).", "Our DFT code, r²SCAN DFPT Γ-point phonons, permittivity and Born charges with their ground state (40 atoms, 30 k-points, further k-points of its own for the field's response): 2.3 min on 16 vCPUs (AMD EPYC).", "pydefect, finite-size charge corrections, 21 runs: 2 to 24 s each on 4 vCPUs (AMD EPYC), summing to 1.8 min.", "Its runs, timed or not, include those on the perfect crystal, and any on an element, but not those behind its hull of competing phases."]}}